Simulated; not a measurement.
{"formula": "Nb2Se9", "space_group": "C2/c", "property": "electric field gradients and quadrupole couplings", "method": {"name": "r²SCAN+rVV10", "program": "dft", "known_error": "In our tests on 74 crystals, 83 quadrupole couplings of various elements lay typically 10% from the measured ones, and within 25% four times in five, though small ones can be far off."}, "notes": ["The gradients are for atoms at rest. Vzz is the tensor's principal value of largest size. A coupling is the size of eQVzz/h, for the isotope's tabulated quadrupole moment Q (Stone, IAEA, INDC(NDS)-0833, 2021). A site's number counts its element's sites in the structure's order."], "caution": "The crystal's structure or ground state is in some doubt; see the notes after the results.", "structure": {"cell": {"a": 10.929, "b": 12.786, "c": 8.191, "beta": 94.77}, "sites": [["Nb", "8f", 0.1312, 0.2316, 0.4139], ["Se", "4e", 0, 0.0813, 0.25], ["Se", "8f", 0.0591, 0.1474, 0.9588], ["Se", "8f", 0.1042, 0.3062, 0.1011], ["Se", "8f", 0.1621, 0.3488, 0.6791], ["Se", "8f", 0.2343, 0.4187, 0.4439]], "relaxed_in": "r²SCAN+rVV10", "starting_structure": "a guess, made by putting other elements into another crystal's structure, and relaxing or resizing it with learned potentials"}, "values": {"sites": {"Nb": {"Vzz_1e21_V_per_m2": -6.61, "asymmetry": 0.53, "Vzz_axis": "towards a neighbouring Nb", "isotope": "93Nb", "quadrupole_coupling_size_MHz": 51.2, "highest_NQR_line_MHz": 8.33}, "Se1": {"Vzz_1e21_V_per_m2": 55.8, "asymmetry": 0.01}, "Se2": {"Vzz_1e21_V_per_m2": 35.6, "asymmetry": 0.62}, "Se3": {"Vzz_1e21_V_per_m2": 47.3, "asymmetry": 0.07}, "Se4": {"Vzz_1e21_V_per_m2": 47.0, "asymmetry": 0.16}, "Se5": {"Vzz_1e21_V_per_m2": 41.4, "asymmetry": 0.08}}}, "ground_state": {"method": "r²SCAN+rVV10", "program": "dft", "energy_above_hull_meV_per_atom": 0, "magnetic_order": "none"}, "notes_on_the_results": {"notes": ["By Löwdin's projections, Nb's d orbitals hold 4.15 electrons, and dxy + dx²−y² − (dxz + dyz)/2 − dz² is −0.29, with z along the axis of Vzz. These counts move charge from anions to cations, so they compare only between sites with like neighbours, and to about 0.03 electron. A positive imbalance makes Vzz more positive, but uneven p orbitals, which aren't counted, often outweigh it.", "The remaining notes are on the crystal's structure and ground state.", "At its size, the gap in r²SCAN+rVV10 is typically 20 to 40% too narrow, by our tests, and can be under half the real one."]}, "run_times": {"this_property": ["r²SCAN+rVV10 single point with electric field gradients (22 atoms, 75 k-points): 20 s on 16 vCPUs (AMD EPYC).", "r²SCAN+rVV10 single point (22 atoms, 75 k-points): 35 s on 16 vCPUs (AMD EPYC).", "Together these used 15 vCPU-minutes."]}}